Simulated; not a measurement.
{"formula": "Ca3PdP2", "space_group": "Pnma", "property": "elastic stiffness", "method": {"name": "r²SCAN, from the stresses under strains of about 1% with the atoms relaxed, at 0 K", "program": "dft", "known_error": "In our tests of r²SCAN on semiconductors and insulators without moments, the bulk modulus was typically 6% from the measured one (167 crystals), and the shear modulus 4%, mostly too high (57). The strained cells have tetrahedra with Blöchl's correction."}, "notes": ["The constants are the independent ones, in Voigt's notation, with x along a and y in the plane of a and b.", "The first three moduli are a polycrystal's, as Hill's means of Reuss's and Voigt's bounds, and they give the sound speeds and the Debye temperature. The hydrostatic bulk modulus is a single crystal's, in the limit of zero pressure. The minimum conductivity is Cahill's estimate of what vibrations alone would carry in the same solid fully disordered, at high temperature, and isn't the crystal's.", "An elastically stable crystal can still have unstable vibrations."], "caution": "The crystal's structure or ground state is in some doubt; see the notes after the results.", "values": {"bulk_modulus_GPa": 57.5, "shear_modulus_GPa": 32.8, "young_modulus_GPa": 82.6, "poisson_ratio": 0.26, "elastically_stable": true, "elastic_constants_GPa": {"C11": 116, "C12": 36.8, "C13": 39.7, "C22": 127, "C23": 36.8, "C33": 67.7, "C44": 38.0, "C55": 29.7, "C66": 36.0}, "density_g_per_cm3": 3.53, "hydrostatic_bulk_modulus_GPa": 55.4, "bulk_modulus_bounds_GPa": [55.4, 59.7], "shear_modulus_bounds_GPa": [31.7, 33.9], "universal_anisotropy_index": 0.43, "bulk_over_shear_modulus": 1.76, "young_moduli_along_x_y_z_GPa": [90.3, 104, 49.0], "linear_compressibilities_along_x_y_z_per_TPa": [3.86, 3.72, 10.5], "longitudinal_sound_speed_km_per_s": 5.36, "transverse_sound_speed_km_per_s": 3.05, "mean_sound_speed_km_per_s": 3.39, "debye_temperature_K": 357, "minimum_lattice_thermal_conductivity_W_per_m_K": 0.8}, "structure": {"cell": {"a": 11.334, "b": 4.234, "c": 11.33}, "sites": [["Ca", "4c", 0.0546, 0.25, 0.1228], ["Ca", "4c", 0.2107, 0.25, 0.8093], ["Ca", "4c", 0.3787, 0.25, 0.0542], ["Pd", "4c", 0.1285, 0.25, 0.3667], ["P", "4c", 0.3106, 0.25, 0.4918], ["P", "4c", 0.4836, 0.25, 0.8121]], "relaxed_in": "r²SCAN", "starting_structure": "a calculated one from the Alexandria database"}, "ground_state": {"method": "r²SCAN", "program": "dft", "energy_above_hull_meV_per_atom": 11, "magnetic_order": "none"}, "notes_on_the_results": {"notes": ["The remaining notes are on the crystal's structure and ground state.", "In r²SCAN, a gap as narrow as this crystal's is often half the real one, or less."]}, "run_times": {"this_property": ["r²SCAN relaxation in a fixed cell for the elastic constants, 7 runs (24 atoms, 576 k-points): from 52 s to 2.8 min (both of those: 4 steps) on 16 vCPUs, summing to 12 min.", "r²SCAN single point for the elastic constants (24 atoms, 576 k-points): 72 s on 16 vCPUs (Intel Xeon).", "Together these used 3.4 vCPU-hours."]}}